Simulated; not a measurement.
{"material": "amorphous Sb₂₄As₁₇Se₅₁Te₈", "family": "infrared chalcogenide glasses", "design": {"base": "Se", "second": "Te", "second_percent": 8, "third": "As", "third_percent": 17, "fourth": "Sb", "fourth_percent": 24}, "nominal_atomic_percent": {"As": 17.0, "Sb": 24.0, "Se": 51.0, "Te": 8.0}, "method": "One cell of this glass, which learned potentials quenched from the melt and DFT then relaxed. One cell's values scatter about the glass's. The melts were cooled under a load, which was chosen to bring six trial glasses near their measured densities. So fast a quench leaves more disorder than a real glass has, and the composition may really crystallise or unmix. VASP then calculated the cells in r²SCAN+rVV10 at one k-point, without spin. A cell counts as relaxed if no force is over 0.15 eV/Å. A learned potential proposes how the ions follow a strain or a field, and directions in which it slides are pinned. That can leave one cell's modulus a fifth too high. The moduli are Voigt's averages, an upper bound. Neighbours are counted within 0.4 Å of the sum of their covalent radii but not across four-membered rings, and their means are over the atoms. The mean bond length averages each kind of bond's median. The formation energy is from the elements' crystals and molecules, whose runs had their own cutoff and k-meshes, with no correction. The electrons' responses are plain r²SCAN's. The spectrum is of independent electrons on a finer mesh, with the empty bands raised by HSE06's shift. Tauc's line is fitted where α is 100,000 to 400,000 per cm. The index is at 1550 nm, from that spectrum alone. The index leaves out the defects' absorption, below the Tauc gap or under 0.25 eV in r²SCAN. A nearly gapless cell's index can be a fifth from the others'.", "check_against_measurements": {"summary": "Against measurements on chalcogenide films and glasses, this method's mean error, and its root-mean-square error in a change, were: density 3% low and 4% (32 cases, and 1 with no value); Young's modulus 14% low and 20% (32 cases); index 7% high and 11% (18 cases); dielectric constant κ 4% high and 24% (8 cases, and 2 with no value); Tauc gap 22% low and 29% (27 cases). Over amorphous materials of all sorts, they were 1% high and 2% for 50 bond lengths, and 1% high and 13% for 53 coordination numbers. Between like materials the Tauc gap did no better than predicting no change. There were too few cases to judge dielectric constant κ. No formation energy or thermal conductivity was compared.", "properties": {"density": {"bar": "met", "least_change_taken_as_resolved": "10%"}, "Young's modulus": {"bar": "missed, with an error in a change of 20%, against a bar of 13% and 44% for predicting no change", "least_change_taken_as_resolved": "22%"}, "refractive index": {"bar": "missed, with an error in a change of 11%, against a bar of 3.5% and 22% for predicting no change", "least_change_taken_as_resolved": "13%"}, "mean bond length": {"bar": "missed, with an error in a change of 2.7% among films, against a bar of 2% and 22% for predicting no change", "least_change_taken_as_resolved": "4%"}, "mean coordination number": {"bar": "missed, with an error in a change of 13% (15% among films), against a bar of 10% and 69% for predicting no change", "least_change_taken_as_resolved": "17%"}}, "failed": {"Tauc gap, between like materials": "an error in a change of 29%, against a bar of 9% and 24% for predicting no change"}}, "atoms_in_the_cell": {"As": 17, "Sb": 23, "Se": 50, "Te": 8}, "density_g_per_cm3": 5.022, "youngs_modulus_gpa": 19.252, "mean_coordination": 2.571, "mean_bond_length_angstrom": 2.603, "formation_energy_ev_per_atom": -0.097, "refractive_index": 3.38, "tauc_gap_ev": 1.217, "bulk_modulus_gpa": 17.644, "shear_modulus_gpa": 7.303, "hse06_gap_between_levels_at_gamma_ev": 0.51, "failures": ["It gave no response to a field. Its gap in r²SCAN is under 0.25 eV, which is too narrow for a finite field."], "structure_from_the_learned_potential": {"cubic_cell_side_angstrom": 14.304, "positions_angstrom": {"As": [[13.807, 12.123, 5.371], [6.862, 2.744, 1.467], [2.161, 10.895, 7.877], [9.831, 2.275, 5.444], [10.826, 7.204, 10.816], [12.145, 13.338, 11.726], [12.819, 6.373, 1.315], [10.167, 1.521, 1.861], [9.077, 13.015, 13.814], [8.195, 12.205, 8.593], [12.847, 12.024, 8.519], [10.322, 4.989, 11.845], [5.471, 9.675, 8.306], [1.205, 6.396, 5.789], [13.874, 0.021, 2.473], [10.48, 0.343, 4.052], [12.172, 12.765, 1.61]], "Sb": [[3.465, 4.12, 13.889], [4.239, 6.713, 10.18], [2.587, 12.874, 4.389], [5.118, 12.932, 0.423], [5.234, 9.128, 1.743], [0.645, 0.847, 13.412], [10.517, 2.651, 9.434], [6.774, 4.294, 8.337], [11.999, 4.651, 6.85], [2.069, 7.016, 2.09], [7.608, 9.171, 12.253], [2.237, 3.36, 10.134], [11.624, 8.357, 5.479], [5.65, 1.412, 11.785], [7.399, 9.846, 5.153], [0.977, 1.792, 6.599], [9.175, 7.755, 2.426], [8.654, 5.716, 13.741], [14.239, 8.729, 9.894], [4.033, 3.92, 3.665], [1.778, 10.804, 0.936], [4.59, 0.076, 8.145], [7.369, 1.402, 6.0]], "Se": [[9.408, 4.857, 8.484], [3.953, 7.284, 0.245], [8.351, 14.282, 1.477], [10.133, 8.643, 12.643], [2.548, 13.205, 1.649], [2.183, 13.264, 7.302], [11.117, 1.335, 7.227], [5.528, 6.616, 7.932], [14.149, 7.371, 4.086], [1.974, 1.113, 4.279], [3.505, 6.241, 4.79], [9.501, 10.07, 3.613], [3.669, 0.167, 10.601], [12.785, 0.919, 4.402], [13.111, 6.989, 11.452], [5.773, 11.937, 9.183], [11.594, 8.389, 1.368], [7.746, 9.637, 0.536], [4.262, 1.553, 14.023], [11.623, 11.922, 6.288], [13.539, 1.889, 1.03], [0.844, 10.023, 11.953], [6.778, 4.014, 5.778], [8.845, 3.376, 2.707], [13.319, 1.12, 11.393], [8.348, 12.492, 6.284], [6.974, 12.918, 12.604], [12.692, 7.032, 7.497], [2.744, 9.599, 3.066], [2.09, 3.976, 1.865], [7.704, 3.255, 13.561], [1.859, 5.859, 9.408], [3.9, 9.963, 6.476], [0.37, 7.34, 0.117], [10.205, 6.37, 4.61], [6.445, 7.727, 3.779], [12.878, 3.878, 9.169], [5.791, 4.863, 1.931], [5.11, 13.559, 4.413], [11.133, 13.413, 9.474], [0.477, 10.098, 6.339], [1.149, 3.63, 12.747], [10.286, 0.43, 12.705], [4.134, 10.773, 13.75], [8.706, 9.807, 9.011], [3.963, 9.318, 10.138], [6.787, 6.712, 12.177], [12.033, 10.054, 9.591], [13.652, 12.594, 14.063], [4.678, 3.806, 10.986]], "Te": [[3.483, 2.836, 7.344], [9.011, 8.217, 7.003], [0.754, 12.31, 10.889], [0.091, 4.087, 5.077], [11.814, 4.49, 13.905], [13.381, 10.862, 3.041], [6.283, 11.831, 2.94], [7.519, 1.156, 8.822]]}}, "structure_relaxed_by_dft": {"cubic_cell_side_angstrom": 14.407, "positions_angstrom": {"As": [[13.775, 12.165, 5.498], [6.805, 2.86, 1.369], [1.961, 10.872, 7.865], [9.963, 2.227, 5.646], [10.845, 7.176, 10.921], [12.621, 13.544, 12.106], [12.724, 6.278, 1.558], [10.172, 1.583, 1.91], [9.286, 13.108, 13.972], [8.156, 12.401, 8.469], [12.959, 11.951, 8.741], [10.346, 4.943, 11.908], [5.467, 9.794, 8.333], [1.311, 6.282, 5.763], [14.0, 0.165, 2.553], [10.56, 0.395, 4.092], [12.184, 13.029, 1.845]], "Sb": [[3.651, 4.542, 14.139], [4.306, 6.832, 10.406], [2.524, 12.882, 4.327], [5.419, 13.284, 0.241], [5.437, 9.141, 1.725], [0.828, 1.483, 13.746], [10.924, 2.588, 9.505], [6.948, 4.481, 8.457], [12.145, 4.692, 6.736], [1.994, 7.071, 2.05], [7.803, 9.315, 12.477], [2.331, 3.453, 10.208], [11.47, 8.532, 5.697], [5.617, 1.34, 11.469], [7.324, 10.07, 5.269], [0.988, 1.778, 6.603], [9.129, 7.7, 2.656], [8.725, 5.783, 13.807], [14.344, 8.605, 9.951], [4.142, 4.016, 3.692], [2.106, 11.106, 0.572], [4.508, 0.165, 7.8], [7.317, 1.77, 5.643]], "Se": [[9.775, 4.697, 8.454], [3.473, 7.106, 13.956], [8.444, 14.331, 1.529], [10.299, 8.565, 12.855], [2.728, 13.417, 1.611], [1.989, 13.214, 7.29], [10.786, 0.911, 7.481], [5.454, 6.645, 8.07], [0.043, 7.309, 3.994], [2.162, 1.062, 4.367], [3.573, 6.293, 4.846], [9.512, 10.025, 3.816], [3.632, 0.198, 10.268], [12.889, 0.929, 4.54], [13.146, 6.787, 11.391], [5.752, 12.134, 9.024], [11.568, 8.319, 1.664], [7.977, 9.735, 0.685], [4.227, 1.019, 13.63], [11.668, 11.876, 6.64], [13.42, 2.048, 1.137], [0.906, 9.871, 12.101], [6.856, 4.34, 5.861], [8.715, 3.353, 2.775], [13.712, 1.231, 11.606], [8.311, 12.545, 6.127], [7.267, 13.085, 12.627], [12.919, 7.025, 7.429], [2.749, 9.71, 2.689], [2.196, 4.003, 1.914], [7.627, 3.373, 13.579], [1.927, 5.967, 9.595], [3.76, 9.895, 6.61], [0.111, 7.201, 0.271], [10.057, 6.454, 4.933], [6.332, 7.855, 3.803], [13.266, 3.585, 8.86], [5.883, 5.039, 1.966], [5.065, 13.34, 4.591], [11.37, 13.314, 9.937], [0.44, 10.082, 6.13], [1.235, 3.965, 12.927], [10.596, 0.413, 12.948], [4.35, 11.162, 13.556], [8.83, 10.143, 9.141], [4.096, 9.462, 10.263], [6.884, 6.91, 12.262], [12.181, 9.993, 9.867], [13.458, 12.557, 14.297], [4.765, 3.864, 11.064]], "Te": [[3.433, 2.988, 7.392], [9.068, 8.343, 7.275], [0.788, 12.269, 11.404], [0.2, 4.014, 4.963], [11.778, 4.512, 14.062], [13.264, 11.022, 3.162], [6.34, 11.709, 3.017], [7.235, 1.265, 8.428]]}}, "run_times": ["melt and quench on a learned NEP in LAMMPS, and an anneal on PET-MAD-S 1.6, 6 runs (98 to 102 atoms): 1,214 to 1,336 s each on 4 vCPUs (AMD EPYC).", "r²SCAN+rVV10 relaxation in VASP, 6 runs (98 to 102 atoms): 803 to 1,236 s each on 16 vCPUs (AMD EPYC, Intel Xeon).", "r²SCAN response to a field in VASP, 3 runs (98 to 102 atoms): 1,135 to 1,690 s each on 16 vCPUs (Intel Xeon).", "r²SCAN+rVV10 force constants in VASP, 3 runs (98 to 102 atoms): 467 to 729 s each on 16 vCPUs (AMD EPYC, Intel Xeon).", "r²SCAN+rVV10 elastic constants in VASP, 6 runs (98 to 102 atoms): 651 to 1,249 s each on 16 vCPUs (AMD EPYC, Intel Xeon).", "HSE06 levels in VASP, 4 runs (98 to 102 atoms): 177 to 224 s each on 16 vCPUs (AMD EPYC, Intel Xeon).", "r²SCAN optical spectrum in VASP, 4 runs (98 to 102 atoms): 399 to 618 s each on 16 vCPUs (AMD EPYC, Intel Xeon).", "r²SCAN response to a field in VASP, with no result: 157 s on 16 vCPUs (Intel Xeon)."]}